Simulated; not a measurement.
{"formula": "CuScO2", "space_group": "R-3m", "property": "elastic stiffness", "method": {"name": "r²SCAN, from the stresses under strains of about 1% with the atoms relaxed, at 0 K", "program": "dft", "known_error": "In our tests of r²SCAN on semiconductors and insulators without moments, the bulk modulus was typically 6% from the measured one (167 crystals), and the shear modulus 4%, mostly too high (57)."}, "notes": ["The constants are the independent ones, in Voigt's notation, with x along a and y in the plane of a and b.", "The first three moduli are a polycrystal's, as Hill's means of Reuss's and Voigt's bounds, and they give the sound speeds and the Debye temperature. The hydrostatic bulk modulus is a single crystal's, in the limit of zero pressure. The minimum conductivity is Cahill's estimate of what vibrations alone would carry in the same solid fully disordered, at high temperature, and isn't the crystal's.", "An elastically stable crystal can still have unstable vibrations.", "The remaining notes are on the crystal's structure and ground state.", "r²SCAN binds monovalent Cu in oxides too weakly against divalent Cu and the metal, by about 0.1 eV for each Cu atom in our test against measurement. So it makes Cu₂O unstable against CuO and Cu, though the real one is stable.", "r²SCAN puts Cu's and Ag's filled d levels too high, so such a compound's gap is typically 0.8 to 1.5 eV too narrow, and can close."], "caution": "Some of these results are doubtful; see the notes after them.", "structure": {"cell": {"a": 3.216, "c": 17.031}, "sites": [["Cu", "3a", 0, 0, 0], ["Sc", "3b", 0, 0, 0.5], ["O", "6c", 0, 0, 0.107]], "relaxed_in": "r²SCAN", "starting_structure": "a measured one from the Crystallography Open Database"}, "values": {"bulk_modulus_GPa": 150, "shear_modulus_GPa": 49.4, "young_modulus_GPa": 134, "poisson_ratio": 0.35, "elastically_stable": true, "elastic_constants_GPa": {"C11": 224, "C12": 72.3, "C13": 106, "C33": 395, "C44": 21.0, "C14": -1.1}, "density_g_per_cm3": 4.59, "hydrostatic_bulk_modulus_GPa": 143, "bulk_modulus_bounds_GPa": [143, 157], "shear_modulus_bounds_GPa": [37.9, 61.0], "universal_anisotropy_index": 3.1, "bulk_over_shear_modulus": 3.03, "young_moduli_along_x_y_z_GPa": [186, 186, 320], "linear_compressibilities_along_x_y_z_per_TPa": [3.05, 3.05, 0.9], "longitudinal_sound_speed_km_per_s": 6.86, "transverse_sound_speed_km_per_s": 3.28, "mean_sound_speed_km_per_s": 3.69, "debye_temperature_K": 471, "minimum_lattice_thermal_conductivity_W_per_m_K": 1.4}, "ground_state": {"method": "r²SCAN", "program": "dft", "energy_above_hull_meV_per_atom": 12, "magnetic_order": "none"}, "notes_on_the_results": {"notes": ["The crystal is so anisotropic that its polycrystal's shear modulus, and what follows from that, is only a rough guide."]}, "run_times": {"this_property": ["r²SCAN relaxation in a fixed cell for the elastic constants, 5 runs (4 atoms, 432 k-points): from 5 s (1 step) to 20 s (3 steps) on 4 vCPUs, summing to 73 s."]}}